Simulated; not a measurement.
{"title": "Co-reactant's ligand exchange, on hydroxylated α-Al₂O₃(0001), with 15.3 bridging OH per nm²: first Zr(NEtMe)₄ binds at O–H and loses NEtMe as HNEtMe; and in this step H₂O replaces the grafted group's NEtMe with OH, releasing HNEtMe", "sort": "co-reactant's ligand exchange", "process": "Steps of this sort occur in a co-reactant's half-cycle of atomic layer deposition. These molecules and this surface are one of many combinations that were calculated for comparison, and need not be a working process.", "equation": "O–Zr(NEtMe)₃* + H₂O → O–Zr(NEtMe)₂(OH)* + HNEtMe", "notation": "A star marks what is bound to the surface. The atoms before a grafted atom count the surface's hydrogens that its ligands have taken, and it may be bonded to more. NEtMe is ethylmethylamido.", "surface": "hydroxylated α-Al₂O₃(0001), with 15.3 bridging OH per nm², carrying the product of O–H* + Zr(NEtMe)₄ → O–Zr(NEtMe)₃* + HNEtMe. Its Zr atom is bonded to one O and two OH of the face's own", "molecules": ["Zr(NEtMe)₄, tetrakis(ethylmethylamido)zirconium (TEMAZ)", "H₂O, water", "HNEtMe, ethylmethylamine"], "series": [{"series": "on several surfaces: first Zr(NEtMe)₄ binds at X–H and loses NEtMe as HNEtMe; and in this step H₂O replaces the grafted group's NEtMe with OH, releasing HNEtMe", "what_changes": "the surface", "here": "hydroxylated α-Al₂O₃(0001), with 15.3 bridging OH per nm²"}, {"series": "on hydroxylated α-Al₂O₃(0001), with 15.3 bridging OH per nm²: first M(NEtMe)₄ binds at O–H and loses NEtMe as HNEtMe; and in this step H₂O replaces the grafted group's NEtMe with OH, releasing HNEtMe", "what_changes": "the central atom M", "here": "Zr"}, {"series": "on hydroxylated α-Al₂O₃(0001), with 15.3 bridging OH per nm²: first ZrL₄ binds at O–H and loses L as HL; and in this step H₂O replaces the grafted group's L with OH, releasing HL", "what_changes": "the ligand L", "here": "NEtMe"}], "method": {"slab": "The slab was cut from the bulk crystal, with 4 Al–O₃–Al layers, of which the lowest is held. Each outer Al was replaced by three H. Its back is bare and relaxed. The cell has r²SCAN+rVV10's own lattice constants. For this record DFT relaxed all but the 35 held atoms of the slab's 190 (Al₄₉ZrC₉H₄₄N₃O₈₄), in a periodic cell of 12.58 by 12.58 Å at 120° (1.37 nm²) that is 25 Å high. Any DFT that went into making the slab beforehand, as for its lattice constants, was done in our DFT code, another plane-wave PAW code.", "dft": "Plane-wave PAW DFT in VASP 6.6.1, with a cutoff of 500 eV, the Γ point alone, Gaussian smearing of 0.01 eV and a dipole correction. Each gas is one molecule in a box, at the same cutoff. The PAW datasets are VASP's Al, C_GW_new, H_GW, N_GW_new, O_GW_new and Zr_sv_GW, whose projectors are applied in real space on slabs. Structures were converged on r²SCAN+rVV10's own forces, to 0.03 eV/Å unless a doubt says otherwise, by our optimiser, in which a learned potential only chooses the next point. Each energy is then a single point from a fresh start, with its total moment held at a whole number. Where a closed shell on a slab had orbitals that polarise easily, or a narrow gap, a start with opposed moments was tried too, and a triplet if that won, if the gap was narrow or, in r²SCAN+rVV10, if one atom had filled and empty levels close together. A molecule with a small gap was tried at other total moments. Other methods began from r²SCAN+rVV10's moments, and on a slab kept an open shell's total. The lowest state is given, and that search can miss a lower one. The values in HSE06-D3(BJ), rev-vdW-DF2 and RPBE are such single points on r²SCAN+rVV10's structures, and not those methods' own minima or saddles. RPBE has no dispersion term, so can put a state that dispersion binds, as it does a large adsorbed molecule, far too high. Short launches in RPBE start each run, seed its spins, and print the charges of r²SCAN+rVV10's orbitals, which they then hold still. Their energies and forces, of which VASP can warn, aren't used.", "search": "Paths were searched with the potential PET-MAD (PET-MAD-S 1.6, learned from r²SCAN without spin), with D3(BJ) added. From 12 choices of reacting atoms it relaxed 253 poses with the bonds half made, tried to climb from 35 of them to saddles, and drove the bonds from 20 other starts, and found 32 paths, repeats included. The choices were of these sorts: at the grafted Zr, with the molecule's hydrogen going straight to the NEtMe; at the grafted Zr, with the molecule's proton passed on by an OH bonded to two Al; at the grafted Zr, with the molecule's proton passed on by an OH bonded to two Al and one Zr. A second learned potential made 159 further searches for saddles and relaxed 200 poses of the adsorbed gas. 7 of the lowest paths were then tried in DFT. The record gives one that runs downhill from the gas if there is one, and otherwise the lowest, preferring those without side reactions. Each saddle has a negative curvature in DFT, and was followed down on both sides. A lower path, or another reaction altogether, may exist. Any barrier between the gas and the path's start wasn't searched for in DFT.", "zero_point_terms": "They are harmonic, from the vibrations of 19 atoms at and around the reacting bonds, with all the others held. Each is for r²SCAN+rVV10's own states, and needn't suit a method whose value is between others. None is given for a value whose free molecule isn't wholly among those atoms. DFT's are from central differences of 0.03 Å, which soften the turning of an X–H, so that a free H₂'s or HF's reads up to about 200i cm⁻¹. "}, "known_errors": ["This sort of step missed our check against measurements. Against 4 measured apparent activation energies, of silanes with silica's OH and of water with Al–CH₃, with zero-point terms added, r²SCAN+rVV10 was off by 0.27 eV on average (31% of their mean size), and too low in 2. On the same structures the error was 0.26 eV (30%) in HSE06-D3(BJ), 0.28 eV (33%) in rev-vdW-DF2, 0.48 eV (56%) in RPBE. Of 5 differences over 0.3 eV between those cases, r²SCAN+rVV10 had the right sign in 3, and was off by 0.45 eV (55%) on average. One reference was measured in supercritical CO₂, and one is our slope through two measured rates. No barrier of a metal precursor, or on a nitride, was checked. As a rough test of energies, one molecule's ligand exchanges in r²SCAN+rVV10 released this share of a whole cycle's measured heat, which includes the film's condensation: 72% for Al₂O₃. These checks, and any counts of repeated searches, are from calculations in our DFT code, another code. On our DFT code's structures for 81 cases, VASP's barriers and energies differed from that code's by a mean 0.016 eV in r²SCAN+rVV10 (1.4% of their mean size), by 0.009 eV or less in HSE06-D3(BJ) and RPBE (under 1%), and by 0.031 eV in rev-vdW-DF2 (3%). In the 38 quickest of 64 cases that were repeated whole, r²SCAN+rVV10's values differed by a median 0.013 eV (1%). But three of those searches ended with another path or site, and had values up to fourfold, or 1.5 eV, apart.", "In 97 random steps of this kind, searched with one potential, a second search with twice the tries found a path more than 0.1 eV lower, or one with no barrier, in 16, where barriers averaged 0.9 eV. Three slower ones hadn't ended, and neither search can find a mechanism that wasn't among its routes.", "In our DFT code, a finer k-mesh moved barriers and reaction energies by under 0.01 eV on average (under 1%), and by 0.17 eV at most.", "Energies are electronic ones, extrapolated to no smearing, with no zero-point, thermal or entropy terms and no spin–orbit coupling. They hold for this slab and coverage, and the slab's size wasn't varied for this case."], "doubts": ["Some of these results are doubtful; see the notes after them."], "reacting_bonds": {"site_and_mechanism": "at the grafted Zr, with the molecule's hydrogen going straight to the NEtMe", "bonds_to_form": ["H192–N181", "Zr154–O191"], "bonds_to_break": ["O191–H192"], "bonds_free_to_break_or_stay": ["Zr154–N181"]}, "outcome": "One saddle was found on the path.", "values": [{"quantity": "barrier, for a part of the step", "definition": "The energy of the saddle less that of the adsorbed complex. The path itself starts 0.12 eV above the latter, and no barrier between those two was calculated.", "eV": null}, {"quantity": "saddle's energy from the gas, for a part of the step", "definition": "The energy of the saddle less that of the reactants apart. It's negative where the saddle lies below the gas's level.", "eV": null}, {"quantity": "reverse barrier, for a part of the step", "definition": "The energy of the saddle less that of the path's end.", "eV": null}, {"quantity": "adsorption energy", "definition": "The energy of the adsorbed complex less that of the reactants apart. It's negative where the gas binds, before it reacts. Only places near the reacting sites were searched.", "eV": {"r²SCAN+rVV10": -0.69, "HSE06-D3(BJ)": -0.6, "rev-vdW-DF2": -0.62, "RPBE": -0.13}, "agreement": "The slab's 3 methods with dispersion agree on the sign, and span 0.09 eV, or 13% of r²SCAN+rVV10's value. RPBE, without dispersion, has the same sign as r²SCAN+rVV10.", "zero_point_term_to_add_eV": {"r²SCAN+rVV10": 0.09}}, {"quantity": "reaction energy", "definition": "The energy of the products apart less that of the reactants apart. It's negative where the step releases energy. The surface after was relaxed from this path's end, and may not be in its lowest form.", "eV": {"r²SCAN+rVV10": -0.66, "HSE06-D3(BJ)": -0.61, "rev-vdW-DF2": -0.63, "RPBE": -1.35}, "agreement": "The slab's 3 methods with dispersion agree on the sign, and span 0.05 eV, or 8% of r²SCAN+rVV10's value. RPBE, without dispersion, has the same sign as r²SCAN+rVV10."}, {"quantity": "reaction energy to the lowest product found", "definition": "The same equation's energy, to the lowest product of a separate search over sites and conformers, which a learned potential proposed and DFT relaxed. No path to that product was calculated. This case's series take this value. Its route or site, before it relaxed: at the grafted Zr, with the molecule's proton passed on by an OH bonded to two Al. In it O132 is bonded to H192, Al106 and Al104; Zr154 is bonded to O114, O191, N169, N157, O121 and O128; O191 is bonded to H193 and Zr154; H192 is bonded to O132.", "eV": {"r²SCAN+rVV10": -0.76, "HSE06-D3(BJ)": -0.71, "rev-vdW-DF2": -0.73, "RPBE": -1.42}, "agreement": "The slab's 3 methods with dispersion agree on the sign, and span 0.05 eV, or 7% of r²SCAN+rVV10's value. RPBE, without dispersion, has the same sign as r²SCAN+rVV10."}, {"quantity": "reaction energy before anything leaves", "definition": "The energy of the path's end less that of the reactants apart.", "eV": {"r²SCAN+rVV10": -0.78, "HSE06-D3(BJ)": -0.61, "rev-vdW-DF2": -0.65, "RPBE": -0.19}, "agreement": "The slab's 3 methods with dispersion agree on the sign, and span 0.17 eV, or 22% of r²SCAN+rVV10's value. RPBE, without dispersion, has the same sign as r²SCAN+rVV10.", "zero_point_term_to_add_eV": {"r²SCAN+rVV10": 0.16}}, {"quantity": "desorption energy of what leaves", "definition": "The energy of the products apart less that of the path's end. It includes the surface's relaxation afterwards, and no barrier to it was searched for.", "eV": {"r²SCAN+rVV10": 0.13, "HSE06-D3(BJ)": -0.01, "rev-vdW-DF2": 0.02, "RPBE": -1.16}, "agreement": "The slab's 3 methods with dispersion lie on both sides of zero, and span 0.14 eV, or 108% of r²SCAN+rVV10's value. RPBE, without dispersion, has the opposite sign to r²SCAN+rVV10."}], "notes": ["Where two minima follow each other on the path, the saddle between them wasn't located. They can differ in conformation or in bonding.", "No rate is given, since the barrier or the vibrations that were calculated don't support one.", "HSE06-D3(BJ)'s exact exchange is on VASP's coarser grid (PRECFOCK = Fast). "], "states": {"about": "All of these are r²SCAN+rVV10's, unless a key names another method. An atom's number is its place in the cell, and a bonded neighbour is any atom within about 1.3 times the sum of the covalent radii, which at a saddle can be a mere contact. Energies count from the surface before the step, with any arriving gas far away. An imaginary wavenumber is from DFT's curvature along a direction that the optimiser's model gave, so its size is roughly a lower limit. Stiff vibrations are the harmonic ones above 1300 cm⁻¹, of the atoms around the reacting bonds alone. A slab's gap and edges are those of the whole thin slab at its k-points, surface states and underside included, so they aren't the material's own. Where a molecule has no bound empty level, its LUMO is a state of its box. The dipole is the whole cell's, and is positive where its positive end is on top. Bader's charges are from VASP's smooth valence density, in basins that critic2 found, and in tests lay up to 0.23 e from those of our DFT code (about 6% of Si's, and 10% of H's). ", "in_order": [{"state": "the surface before the step", "is": "a minimum", "lengths_Å": {"Zr154–N181": 2.12}, "bonded_neighbours_Å": {"Zr154": "O114 2.07, O121 2.40, O128 2.44, N169 2.09, N181 2.12, N157 2.14", "N181": "C180 1.44, C182 1.46, Zr154 2.12"}, "bader_charges_e": {"Zr154": 2.5, "N181": -1.28}, "gap_eV": {"r²SCAN+rVV10": 3.72, "HSE06-D3(BJ)": 4.26}, "band_edges_from_the_vacuum_eV": {"r²SCAN+rVV10": {"highest_filled": -4.56, "lowest_empty": -0.84}, "HSE06-D3(BJ)": {"highest_filled": -5.14, "lowest_empty": -0.87}}, "dipole_e_Å": 0.43}, {"state": "the arriving gas", "is": "a molecule of H₂O", "lengths_Å": {"O191–H192": 0.96}, "stiff_vibrations_per_cm": [1629, 3778, 3882], "bonded_neighbours_Å": {"O191": "H192 0.96, H193 0.96", "H192": "O191 0.96"}, "bader_charges_e": {"O191": -1.25, "H192": 0.62}, "homo_lumo_gap_eV": {"r²SCAN+rVV10": 7.19, "HSE06-D3(BJ)": 7.95}}, {"state": "the adsorbed complex", "is": "a minimum off the path, the lowest that was found with the gas whole, which may lie at another site", "energy_eV": -0.69, "lengths_Å": {"O191–H192": 1.01, "H192–N181": 1.75, "O191–H134": 1.81}, "bonded_neighbours_Å": {"H134": "O113 0.98", "N181": "C180 1.46, C182 1.47, Zr154 2.20", "O191": "H193 0.96, H192 1.01", "H192": "O191 1.01"}, "bader_charges_e": {"H134": 0.67, "N181": -1.27, "O191": -1.3, "H192": 0.65, "sum over the atoms from the gas": -0.04}, "gap_eV": {"r²SCAN+rVV10": 3.76, "HSE06-D3(BJ)": 4.37}, "dipole_e_Å": 0.61}, {"state": "the path's start", "is": "a minimum", "lengths_Å": {"H192–N181": 1.9, "Zr154–O191": 3.95, "O191–H192": 0.99, "Zr154–N181": 2.17}}, {"state": "intermediate 1", "is": "a minimum", "energy_eV": -0.25, "lengths_Å": {"H192–N181": 1.14, "Zr154–O191": 3.71, "O191–H192": 1.43, "Zr154–N181": 2.36}}, {"state": "the saddle", "is": "a saddle", "lengths_Å": {"H192–N181": 1.11, "Zr154–O191": 3.17, "O191–H192": 1.46, "Zr154–N181": 2.4}, "angles_deg": {"O191–H192–N181": 163, "Zr154–N181–H192": 86, "H192–O191–Zr154": 53, "N181–Zr154–O191": 52}, "bonded_neighbours_Å": {"Zr154": "O114 2.00, O121 2.29, O128 2.60, N169 2.08, N157 2.10, N181 2.40", "N181": "H192 1.11, C180 1.47, C182 1.47, Zr154 2.40", "O191": "H193 0.96", "H192": "N181 1.11"}, "bader_charges_e": {"Zr154": 2.52, "N181": -1.28, "O191": -1.29, "H192": 0.55}, "gap_eV": {"r²SCAN+rVV10": 3.7, "HSE06-D3(BJ)": 4.52}, "dipole_e_Å": 0.7}, {"state": "the path's end", "is": "a minimum", "energy_eV": -0.78, "lengths_Å": {"H192–N181": 1.02, "Zr154–O191": 2.09, "O191–H192": 1.79, "Zr154–N181": 2.75}, "bonded_neighbours_Å": {"Zr154": "O114 2.04, O191 2.09, O121 2.39, O128 2.73, N169 2.12, N157 2.15, N181 2.75", "N181": "H192 1.02, C182 1.47, C180 1.47, Zr154 2.75", "O191": "H193 0.97, Zr154 2.09", "H192": "N181 1.02"}, "bader_charges_e": {"Zr154": 2.54, "N181": -1.21, "O191": -1.31, "H192": 0.5}, "gap_eV": {"r²SCAN+rVV10": 3.63, "HSE06-D3(BJ)": 4.21}, "dipole_e_Å": 0.43}, {"state": "the surface after the step", "is": "a minimum", "lengths_Å": {"Zr154–O191": 2.01}, "stiff_vibrations_per_cm": [3461, 3570, 3844], "bonded_neighbours_Å": {"Zr154": "O191 2.01, O114 2.07, O121 2.37, O128 2.40, N169 2.08, N157 2.12", "O191": "H193 0.96, Zr154 2.01"}, "bader_charges_e": {"Zr154": 2.56, "O191": -1.3}, "gap_eV": {"r²SCAN+rVV10": 3.66, "HSE06-D3(BJ)": 4.27}, "band_edges_from_the_vacuum_eV": {"r²SCAN+rVV10": {"highest_filled": -4.72, "lowest_empty": -1.06}, "HSE06-D3(BJ)": {"highest_filled": -5.32, "lowest_empty": -1.05}}, "dipole_e_Å": 0.31}, {"state": "the leaving gas", "is": "a molecule of C₃H₉N", "lengths_Å": {"H192–N181": 1.02}, "bonded_neighbours_Å": {"N181": "H192 1.02, C182 1.45, C180 1.46", "H192": "N181 1.02"}, "bader_charges_e": {"N181": -1.13, "H192": 0.38}, "homo_lumo_gap_eV": {"r²SCAN+rVV10": 5.13, "HSE06-D3(BJ)": 5.59}}]}, "structures": {"about": "Positions in Å of the reacting groups and the atoms that hold them, with the vacuum along +z. The slab is periodic in its plane, so two bonded atoms may be printed a cell apart. The minima and saddles are r²SCAN+rVV10's.", "the path's start": "O114 1.59 6.64 12.62; O121 0.68 4.34 12.73; O128 3.19 4.66 12.67; Zr154 1.66 5.68 14.41; N157 3.50 6.24 15.31; N169 0.40 6.95 15.50; C179 2.71 1.81 15.72; C180 1.33 2.45 15.53; N181 1.34 3.90 15.62; C182 1.65 4.29 17.00; H183 2.70 0.74 15.46; H184 3.06 1.88 16.75; H185 3.47 2.30 15.10; H186 0.66 2.02 16.29; H187 0.91 2.15 14.57; H188 2.66 3.97 17.31; H189 0.93 3.85 17.71; H190 1.61 5.38 17.13; O191 -1.49 3.45 15.28; H192 -0.54 3.75 15.40; H193 -2.02 4.20 15.55", "the saddle": "O114 1.58 6.64 12.63; O121 0.68 4.32 12.69; O128 3.16 4.66 12.66; Zr154 1.48 5.65 14.37; N157 3.28 6.12 15.36; N169 0.32 6.95 15.50; C179 3.09 1.93 15.70; C180 1.61 2.28 15.67; N181 1.32 3.71 15.79; C182 1.62 4.18 17.16; H183 3.26 0.88 15.47; H184 3.53 2.12 16.68; H185 3.65 2.54 14.98; H186 1.10 1.74 16.48; H187 1.14 1.94 14.74; H188 2.69 4.13 17.36; H189 1.09 3.57 17.90; H190 1.32 5.22 17.28; O191 -1.08 3.88 14.96; H192 0.23 3.76 15.61; H193 -1.81 4.05 15.56", "the path's end": "O114 1.57 6.65 12.63; O121 0.69 4.32 12.62; O128 3.16 4.66 12.63; Zr154 1.39 5.71 14.43; N157 3.26 5.99 15.46; N169 0.60 7.40 15.45; C179 3.21 1.62 15.81; C180 1.73 1.97 15.79; N181 1.45 3.41 15.93; C182 1.73 3.89 17.28; H183 3.36 0.55 15.61; H184 3.66 1.84 16.78; H185 3.76 2.19 15.06; H186 1.22 1.41 16.59; H187 1.26 1.64 14.85; H188 2.81 3.97 17.45; H189 1.30 3.24 18.05; H190 1.31 4.90 17.40; O191 -0.44 4.90 15.03; H192 0.45 3.54 15.76; H193 -1.14 5.34 14.52"}, "notes_on_the_results": {"doubts": ["O191–H192 parted between the path's start and intermediate 1, where no saddle was located, so the saddles given are those of other parts of the step.", "Another proposed path, which might be lower, came to nothing in DFT. Its hardest step came after the ligand was freed."]}, "run_times": ["search for the lowest product with the learned potential PET-MAD and D3(BJ), 2 runs (193 to 203 atoms): 720 to 1,555 s each on 16 vCPUs (AMD EPYC, Intel Xeon).", "first guesses at the step's saddles with the learned potential PET-MAD and D3(BJ), 2 runs (193 to 203 atoms): 1,097 to 1,513 s each on 16 vCPUs (AMD EPYC).", "relaxations with a learned potential, and not DFT, 3 runs (180 to 193 atoms): 45 to 87 s each on one shared H100.", "checks of the proposed structures with the learned potential PET-MAD and D3(BJ), 3 runs (193 to 203 atoms): 125 to 627 s each on 8 vCPUs (AMD EPYC).", "r²SCAN+rVV10 relaxation in VASP, with the learned potential PET-MAD choosing the steps, 15 runs (154 to 193 atoms): 363 to 1,803 s each on 32 vCPUs (AMD EPYC, Intel Xeon).", "r²SCAN+rVV10 single point in VASP, after a rough start in RPBE, 19 runs (154 to 193 atoms): 377 to 1,382 s each on 32 vCPUs (AMD EPYC, Intel Xeon).", "r²SCAN+rVV10 relaxation of a molecule in VASP, with the learned potential PET-MAD choosing the steps, 4 runs (3 to 49 atoms): 92 to 4,454 s each on 8 vCPUs (AMD EPYC, Intel Xeon).", "r²SCAN+rVV10 single point of a molecule in VASP, after a rough start in RPBE, 4 runs (3 to 49 atoms): 86 to 6,164 s each on 8 vCPUs (AMD EPYC, Intel Xeon).", "relaxations with the learned potential PET-MAD and D3(BJ), 2 runs (180 to 190 atoms): 335 to 587 s each on 16 vCPUs (AMD EPYC).", "search for the step's paths with the learned potential PET-MAD and D3(BJ) (193 atoms): 17,653 s on 16 vCPUs (AMD EPYC).", "searches for saddles and their ends with a learned potential, and not DFT, 3 runs (193 atoms): 30 to 659 s each on one shared H100.", "turning groups about their bonds, with no energies: 6 s on 4 vCPUs (AMD EPYC).", "r²SCAN+rVV10 search for saddles and their ends in VASP, with the learned potential PET-MAD choosing the steps (193 atoms): 56,129 s on 32 vCPUs (Intel Xeon).", "rev-vdW-DF2 single point in VASP, after a rough start in RPBE, 6 runs (180 to 193 atoms): 903 to 1,421 s each on 16 vCPUs (AMD EPYC, Intel Xeon).", "RPBE single point in VASP, after a rough start in RPBE, 6 runs (180 to 193 atoms): 515 to 1,186 s each on 16 vCPUs (AMD EPYC, Intel Xeon).", "HSE06-D3(BJ) single point in VASP, after a rough start in RPBE, 6 runs (180 to 193 atoms): 3,056 to 5,276 s each on 32 vCPUs (AMD EPYC, Intel Xeon).", "rev-vdW-DF2 single point of a molecule in VASP, after a rough start in RPBE, 2 runs (3 to 13 atoms): 31 to 53 s each on 8 vCPUs (AMD EPYC).", "RPBE single point of a molecule in VASP, after a rough start in RPBE, 2 runs (3 to 13 atoms): 17 to 34 s each on 8 vCPUs (AMD EPYC).", "HSE06-D3(BJ) single point of a molecule in VASP, after a rough start in RPBE, 2 runs (3 to 13 atoms): 25 to 102 s each on 8 vCPUs (AMD EPYC).", "r²SCAN+rVV10 force constants by finite differences in VASP, 5 runs (180 to 193 atoms): 6,562 to 15,961 s each on 32 vCPUs (AMD EPYC, Intel Xeon).", "r²SCAN+rVV10 force constants by finite differences in VASP, 2 runs (3 to 13 atoms): 363 to 3,086 s each on 8 vCPUs (AMD EPYC)."]}